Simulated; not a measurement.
{"formula": "La3Pt4Cu2", "space_group": "C2/m", "property": "relaxed structure and formation energy", "method": {"name": "r²SCAN", "program": "our DFT code", "known_error": "On alloys and other crystals with few anions or none in our tests, it missed measured formation enthalpies by 0.05 eV per atom and volumes by 1.5% on average. Its competing phases and elements may have used any of our builds. Put on one zero, their energies agreed within 0.13 meV per atom in nine of ten, but about one magnetic run in fifty ended in another state."}, "notes": ["A learned potential took the relaxation's first steps, and DFT finished it. No distortion of lower symmetry was looked for, except any that an order of spins or orbitals brings, so the crystal may be unstable against one.", "The values with spin–orbit coupling rest on a further run, with no atom moved. All the others leave it out. In our tests on six compounds, our DFT code and VASP differed by 0.01 eV per atom on average in the coupling's effect on the formation energy.", "The hull is built from a list of measured and predicted phases of these elements, in the same method. Most of those were relaxed by a learned potential and then loosely by DFT, which in a few left the potential's cell as it was.", "In our tests the cohesive energies of 22 transition metals missed by 0.4 eV per atom on average, and a compound carries its elements' errors in proportion.", "The states at the Fermi level are averaged over about 0.1 eV.", "A label such as La1 counts that element's sites, in the structure's order.", "The formation energy is relative to double hcp La, fcc Pt and fcc Cu.", "Our list of phases has no other structure of this formula, so none was compared."], "structure": {"cell": {"a": 11.035, "b": 4.371, "c": 8.643, "beta": 108.98}, "sites": [["La", "2a", 0, 0, 0], ["La", "4i", 0.3352, 0, 0.3281], ["Pt", "4i", 0.0637, 0, 0.3879], ["Pt", "4i", 0.288, 0, 0.9346], ["Cu", "4i", 0.3859, 0, 0.7139]], "relaxed_in": "r²SCAN", "before_relaxation": {"source": "a calculated one from the Alexandria database", "space_group": "C2/m", "cell": {"a": 11.052, "b": 4.413, "c": 8.701, "beta": 109.72}, "sites": [["La", "2a", 0, 0, 0], ["La", "4i", 0.3358, 0, 0.3273], ["Pt", "4i", 0.0647, 0, 0.3897], ["Pt", "4i", 0.2878, 0, 0.935], ["Cu", "4i", 0.3848, 0, 0.7129]]}}, "values": {"formation_energy_eV_per_atom": -0.925, "energy_above_hull_meV_per_atom": 52, "cohesive_energy_eV_per_atom": 5.63, "band_gap_eV": 0.0, "states_at_fermi_level_per_eV_per_atom": 0.43, "unenhanced_sommerfeld_coefficient_mJ_per_K2_per_mol_of_atoms": 1.02, "density_g_per_cm3": 11.15, "volume_Å3_per_atom": 21.9, "magnetic_order": "none", "formation_energy_with_spin_orbit_eV_per_atom": -0.893, "band_gap_with_spin_orbit_eV": 0.0, "states_at_fermi_level_with_spin_orbit_per_eV_per_atom": 0.47, "dimensions_of_bonding": 3, "is_polar": false, "nearest_neighbours_Å": {"Pt–Cu": 2.48, "La–Pt": 3.12}, "neighbours": {"La1": "8 Pt (4 at 3.12, 2 at 3.19 and 2 at 3.40 Å), 4 Cu at 3.23 Å and 2 La at 3.86 Å", "La2": "8 Pt at 3.13 to 3.27 Å, 4 Cu (1 at 3.20 and 3 at 3.21 Å) and 2 La at 3.86 and 3.88 Å", "Pt1": "2 Cu at 2.49 Å (123° apart), 1 Pt at 2.74 Å and 6 La (1 at 3.19, 3 at 3.20 and 2 at 3.25 Å)", "Pt2": "1 Cu at 2.48 Å, 2 Pt at 2.72 Å and 6 La at 3.12 to 3.40 Å", "Cu": "3 Pt (1 at 2.48 and 2 at 2.49 Å) and 6 La (1 at 3.20, 3 at 3.21 and 2 at 3.23 Å)"}, "lowest_mixture_of_other_formulas": [{"formula": "LaPt2Cu3", "space_group": "Cmmm", "share_of_atoms": 0.444, "formation_energy_eV_per_atom": -0.632, "structure_is_by_analogy": true}, {"formula": "LaPt", "space_group": "Cmcm", "share_of_atoms": 0.296, "formation_energy_eV_per_atom": -1.273, "structure_is_from": "the Materials Project"}, {"formula": "La3Pt4", "space_group": "R-3", "share_of_atoms": 0.259, "formation_energy_eV_per_atom": -1.23, "structure_is_from": "the Materials Project"}], "energy_above_that_mixture_meV_per_atom": 52}, "notes_on_the_results": {"notes": ["The relaxed crystal is itself among the listed phases, one from Alexandria.", "No lower state came from starting with parallel or opposed spins."]}, "run_times": {"relaxation_and_ground_state": ["The learned potential PET-MAD, first guess at the structure, which DFT may not use (9 atoms): 13 s on 4 vCPUs (AMD EPYC).", "Our DFT code, r²SCAN single point, 4 runs (9 atoms): from 16 s (60 k-points, spin-polarised) to 18 s (192 k-points, light settings) on 4 vCPUs (AMD EPYC), summing to 68 s.", "Our DFT code, r²SCAN single point, 9 runs: from 6 s (9 atoms, 192 k-points, spin-polarised, light settings) to 30 s (18 atoms, 96 k-points, spin-polarised, light settings) on 16 vCPUs (AMD EPYC), summing to 2.2 min.", "Our DFT code, r²SCAN relaxation (9 atoms, 240 k-points, 5 steps): 16 s on 16 vCPUs (AMD EPYC).", "Our DFT code, r²SCAN single point with band energies (9 atoms, 240 k-points, bands at 314 k-points): 23 s on 16 vCPUs (AMD EPYC).", "Our DFT code, r²SCAN single point with density of states (9 atoms, 98 k-points, 784-point k-mesh for the density of states): 14 s on 16 vCPUs (AMD EPYC).", "Our DFT code, r²SCAN+SOC single point with density of states (9 atoms, 98 k-points, 784-point k-mesh for the density of states): 50 s on 16 vCPUs (AMD EPYC).", "Together these used 68 vCPU-minutes."]}}